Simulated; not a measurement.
{"formula": "NaPu4Cl10", "space_group": "I4/m", "property": "plasma frequency and Fermi velocity", "method": {"name": "r²SCAN+U (U = 1 eV on Pu)", "program": "The DFT code and BoltzTraP2 26.3.1", "known_error": "In our tests on 28 metals, its plasma frequencies missed the measured ones by 13% in the median and were mostly too high, most of all in the magnets Fe and FeSn, at 1.7 and 2.6 times the measured."}, "notes": ["BoltzTraP2 interpolated the bands from 848 irreducible k-points. The sums over the Fermi surface are at 300 K, without spin–orbit coupling, averaged over magnetic domains. The plasma frequency is Drude's, unscreened. All electrons are taken to have one mean free path λ, which isn't calculated. Correlations that make electrons heavier are left out.", "In reality an actinide's 5f bands are much changed by spin–orbit coupling and by correlation, which are left out, so these figures are only a rough guide wherever those bands reach the Fermi level.", "These figures depend on the U, and this method can leave a real Mott insulator metallic.", "These are the figures of the magnetic order that is given, and can change much with that order.", "The remaining notes are on the crystal's structure and ground state.", "In our tests, r²SCAN+U put plutonium's dihalides, Pu₂Cl₅ and Pu₂Br₅ 40 to 110 meV per atom below mixtures of the metal and the trihalide. That is doubtful, since a study of the phase diagram of Pu and PuCl₃ found no lower chloride (Los Alamos report LADC-5728).", "The ground state's moments on plutonium are the spins alone, without the orbital moments that spin–orbit coupling brings. The real moments on plutonium, and their order, may be quite different, and in many such metals they vanish.", "r²SCAN+U can choose the wrong magnetic order, or give one to a crystal that really has none."], "caution": "The crystal's structure or ground state is in some doubt; see the notes after the results.", "structure": {"cell": {"a": 10.863, "c": 6.869}, "sites": [["Na", "2a", 0, 0, 0], ["Pu", "8h", 0.2034, 0.3977, 0], ["Cl", "4d", 0, 0.5, 0.25], ["Cl", "16i", 0.0995, 0.2025, 0.2516]], "relaxed_in": "r²SCAN+U (U = 1 eV on Pu)", "starting_structure": "a calculated one from the Alexandria database"}, "values": {"plasma_frequency_eV": 0.34, "rms_fermi_velocity_1e5_m_per_s": 0.36, "resistivity_times_mean_free_path_1e-16_ohm_m2": 165, "spin_polarisation_of_current_percent": 100}, "ground_state": {"method": "r²SCAN+U", "program": "dft", "energy_above_hull_meV_per_atom": 0, "magnetic_order": "ferromagnetic", "kind_of_order_is_decided_in_this_method": false}, "notes_on_the_results": {"notes": ["The resistivity times λ is 164 × 10⁻¹⁶ Ω m² in the ab plane and 166 along c, with a harmonic mean of 165.", "The mean plasma frequency is 0.34 eV for the majority spin and 0.00 eV for the minority spin, which add in squares. In these sums the two spins have 0.93 and 0.00 states per eV and atom. With one relaxation time, the current's spin polarisation is 100%, in favour of the majority spin.", "The remaining notes are on the crystal's structure and ground state.", "The lowest calculated mixture of competing phases rests on the fitted energy of Pu, with which that metal's compounds can be off by 1 eV for each of its atoms. Alloys and other metal-rich compounds of Pu are left out in r²SCAN+U, and one of them might lower the mixture.", "The magnetic order is undecided, since the lowest states are too close to rank with confidence.", "In its magnetic order, a distortion strains the crystal by up to 0.6%, which is averaged out in the structure that is given.", "The ground state's Fermi level lies about 0.1 eV below a gap of about 0.8 eV, with 1 hole between them for every 15 atoms.", "The crystal comes out as a metal with its U, which suits insulators: a U favours moments, and an order of charges or orbitals that would open a gap can be missed."]}, "run_times": {"this_property": ["r²SCAN+U single point with band energies, 6 runs (15 atoms, 288 k-points, spin-polarised): from 6.2 min (bands at 106 k-points) to 13 min (bands at 320 k-points) on 16 vCPUs (Intel Xeon), summing to 56 min.", "BoltzTraP2, band interpolation and Boltzmann transport, 3 runs (15 atoms): from 2 s (6 bands, 106 irreducible k-points) to 6 s (7 bands, 848 irreducible k-points) on 4 vCPUs (AMD EPYC), summing to 10 s.", "Together these used 15 vCPU-hours."]}}